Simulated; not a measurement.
{"series": "The ions of BMe₃₋ₙ(NHMe)ₙ, in the gas", "what_changes": "the number of Me ligands that NHMe replaces, n", "about": "These values are gathered from the members' own records, and the series may have further members that aren't given here. A pair of members is compared in the methods that have both. The methods disagree on it if two put it in opposite orders, each by more than any stated margin, and it's otherwise too close to tell if one is within that margin. Signs are counted likewise. A percentage is null where the mean size is within the margin. Agreement between methods doesn't show that they're right.", "quantities": [{"quantity": "the vertical ionisation energy, in eV", "methods_and_checks": ["Single points in PySCF, in a triple-zeta basis with diffuse functions (quadruple zeta for CCSD(T)), on ωB97X-D3(BJ) structures, with a shared spin–orbit shift and, unless the value is vertical, zero-point energy. A member may never have been made. The check that follows covers only the members that are marked as within it. On 58 measured vertical ionisation energies of main-group molecules (all closed-shell, and mostly halides, hydrides and organics), ωB97M-V is off by a mean of 0.14 eV (1.3%), which passes the limit of 3% that was set beforehand, as do its trends."], "members": [{"member": "BMe3", "note": "It's within the check.", "ωB97M-V": 10.82, "PBE0-D3(BJ)": 10.58, "r²SCAN-D4": 10.39, "B2GP-PLYP-D3(BJ)": 10.84, "CCSD(T)": 11.01}, {"member": "BMe2(NHMe)", "note": "It's within the check.", "ωB97M-V": 9.55, "PBE0-D3(BJ)": 9.39, "r²SCAN-D4": 9.28, "B2GP-PLYP-D3(BJ)": 9.56, "CCSD(T)": 9.68}, {"member": "B(NHMe)3", "note": "It's within the check.", "ωB97M-V": 8.24, "PBE0-D3(BJ)": 7.92, "r²SCAN-D4": 7.68, "B2GP-PLYP-D3(BJ)": 8.16, "CCSD(T)": 8.31}], "agreement": {"margin": 0.05, "all methods": {"on_each_member's_sign": {"agree": 3, "disagree": 0}, "on_each_pair's_order": {"agree": 3, "disagree": 0}}, "PBE0-D3(BJ) against ωB97M-V": {"on_each_member's_sign": {"agree": 3, "disagree": 0}, "on_each_pair's_order": {"agree": 3, "disagree": 0}, "mean_difference": -0.24, "mean_absolute_difference_as_percent_of_the_mean_size": 2.5, "mean_absolute_difference_in_changes_between_members_as_percent_of_their_mean_size": 6.2}, "r²SCAN-D4 against ωB97M-V": {"on_each_member's_sign": {"agree": 3, "disagree": 0}, "on_each_pair's_order": {"agree": 3, "disagree": 0}, "mean_difference": -0.42, "mean_absolute_difference_as_percent_of_the_mean_size": 4.4, "mean_absolute_difference_in_changes_between_members_as_percent_of_their_mean_size": 11.2}, "B2GP-PLYP-D3(BJ) against ωB97M-V": {"on_each_member's_sign": {"agree": 3, "disagree": 0}, "on_each_pair's_order": {"agree": 3, "disagree": 0}, "mean_difference": -0.0167, "mean_absolute_difference_as_percent_of_the_mean_size": 0.4, "mean_absolute_difference_in_changes_between_members_as_percent_of_their_mean_size": 3.9}, "CCSD(T) against ωB97M-V": {"on_each_member's_sign": {"agree": 3, "disagree": 0}, "on_each_pair's_order": {"agree": 3, "disagree": 0}, "mean_difference": 0.13, "mean_absolute_difference_as_percent_of_the_mean_size": 1.4, "mean_absolute_difference_in_changes_between_members_as_percent_of_their_mean_size": 4.7}}}, {"quantity": "the adiabatic ionisation energy, in eV", "methods_and_checks": ["Single points in PySCF, in a triple-zeta basis with diffuse functions (quadruple zeta for CCSD(T)), on ωB97X-D3(BJ) structures, with a shared spin–orbit shift and, unless the value is vertical, zero-point energy. A member may never have been made. Each ion has the lowest form that any start reached. Other isomers weren't searched for, and may lie lower. The check that follows covers only the members that are marked as within it. On 34 measured adiabatic ionisation energies of main-group molecules (mostly small hydrides, halides and alkyls, and none of Ga, In, Sn or Zn), ωB97M-V is off by a mean of 0.16 eV (1.6%), which passes the limit of 3% that was set beforehand, as do its trends."], "members": [{"member": "BMe3", "note": "It's within the check.", "ωB97M-V": 9.79, "PBE0-D3(BJ)": 9.61, "r²SCAN-D4": 9.47, "B2GP-PLYP-D3(BJ)": 9.8, "CCSD(T)": 9.95}, {"member": "BMe2(NHMe)", "ωB97M-V": 8.97, "PBE0-D3(BJ)": 8.79, "r²SCAN-D4": 8.66, "B2GP-PLYP-D3(BJ)": 8.97, "CCSD(T)": 9.1}, {"member": "B(NHMe)3", "ωB97M-V": 8.04, "PBE0-D3(BJ)": 7.77, "r²SCAN-D4": 7.57, "B2GP-PLYP-D3(BJ)": 8.01, "CCSD(T)": 8.1}], "agreement": {"margin": 0.05, "all methods": {"on_each_member's_sign": {"agree": 3, "disagree": 0}, "on_each_pair's_order": {"agree": 3, "disagree": 0}}, "PBE0-D3(BJ) against ωB97M-V": {"on_each_member's_sign": {"agree": 3, "disagree": 0}, "on_each_pair's_order": {"agree": 3, "disagree": 0}, "mean_difference": -0.21, "mean_absolute_difference_as_percent_of_the_mean_size": 2.4, "mean_absolute_difference_in_changes_between_members_as_percent_of_their_mean_size": 5.1}, "r²SCAN-D4 against ωB97M-V": {"on_each_member's_sign": {"agree": 3, "disagree": 0}, "on_each_pair's_order": {"agree": 3, "disagree": 0}, "mean_difference": -0.367, "mean_absolute_difference_as_percent_of_the_mean_size": 4.1, "mean_absolute_difference_in_changes_between_members_as_percent_of_their_mean_size": 9.1}, "B2GP-PLYP-D3(BJ) against ωB97M-V": {"on_each_member's_sign": {"agree": 3, "disagree": 0}, "on_each_pair's_order": {"agree": 3, "disagree": 0}, "mean_difference": -0.00667, "mean_absolute_difference_as_percent_of_the_mean_size": 0.1, "mean_absolute_difference_in_changes_between_members_as_percent_of_their_mean_size": 2.3}, "CCSD(T) against ωB97M-V": {"on_each_member's_sign": {"agree": 3, "disagree": 0}, "on_each_pair's_order": {"agree": 3, "disagree": 0}, "mean_difference": 0.117, "mean_absolute_difference_as_percent_of_the_mean_size": 1.3, "mean_absolute_difference_in_changes_between_members_as_percent_of_their_mean_size": 5.7}}}, {"quantity": "the peak of the total cross section for ionisation by electrons, in Å²", "methods_and_checks": ["The binary-encounter-Bethe (BEB) model, on PySCF's Hartree–Fock orbitals with its threshold moved to DFT's ionisation energy, or on G₀W₀'s levels from ωB97X-D3(BJ). Both have core potentials beyond Ne. On 13 measured peak cross sections of main-group molecules (etchants, CO2 and halides of Si, Ga, Ge and Sn), BEB on Hartree–Fock's levels is off by a mean of 1.54 Å² (20.6%), and it misses the limits that were set beforehand (20% in values, 50% in their differences, and 85% of those with the right sign). On those 13, BEB on G₀W₀'s levels is off by 22.7%, and misses the limits too. On 7 more (alcohols, oxides of nitrogen and C2H2), which are too few to judge, the two are off by 12.5% and 20.6%, or 16.1% and 19.5% with a rough value for SiMe4."], "members": [{"member": "BMe3", "BEB on Hartree–Fock's levels": 11.1, "BEB on G₀W₀'s levels": 11.8}, {"member": "BMe2(NHMe)", "BEB on Hartree–Fock's levels": 12.9, "BEB on G₀W₀'s levels": 14.1}, {"member": "B(NHMe)3", "BEB on Hartree–Fock's levels": 17.6, "BEB on G₀W₀'s levels": 19.2}], "agreement": {"BEB on G₀W₀'s levels against BEB on Hartree–Fock's levels": {"on_each_member's_sign": {"agree": 3, "disagree": 0}, "on_each_pair's_order": {"agree": 3, "disagree": 0}, "mean_difference": 1.17, "mean_absolute_difference_as_percent_of_the_mean_size": 8.4, "mean_absolute_difference_in_changes_between_members_as_percent_of_their_mean_size": 13.8}}}, {"quantity": "the mean static electronic polarisability, in Å³", "methods_and_checks": ["ωB97M-V without its VV10 term, in PySCF, with all electrons in x2c-TZVPPall and diffuse functions. The polarisability is the electronic part alone, from the dipole in small static fields. The check that follows covers only the members that are marked as within it. On 16 measured polarisabilities (of hydrides, halides, three metallocenes and OsO4), ωB97M-V is off by a mean of 0.31 Å³ (3.6%), which passes the limit of 6% that was set beforehand, as do its trends."], "members": [{"member": "BMe3", "ωB97M-V": 8.11}, {"member": "BMe2(NHMe)", "ωB97M-V": 9.41}, {"member": "B(NHMe)3", "ωB97M-V": 11.9}]}]}